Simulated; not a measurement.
{"formula": "BaV8O21", "space_group": "P-1", "property": "point defect", "of": {"defect": "Ni on V's site", "site": ["V", "2i", 0.4553, 0.1803, 0.0753]}, "method": {"name": "HSE06 supercell at one k-point, with the atoms held where r²SCAN left them after a search in PBEsol, and corrected for its size", "program": "VASP 6.6.1, with our DFT code for the band gap and the permittivities, and pydefect 0.10.1 for the correction", "known_error": "Twelve levels of V to Ni in five semiconductors, none an oxide or halide, lay 0.2 eV too near the valence band on average and up to 0.75."}, "notes": ["Where Ni has a partly filled d or f shell, its levels are less sure, since its structures and spins come from semilocal functionals, and a hybrid too can misplace such a shell.", "But for a few atoms, the crystal's cell is nearly 2 copies of a smaller one. The smaller cell's bands and phonon branches are folded into this one's zone, so a gap may be direct, or a state or mode lie at Γ, only by that folding.", "The remaining notes are on the crystal's structure and ground state.", "The gap in r²SCAN is typically 20 to 30% too narrow, by our tests."], "caution": "Some of these results are doubtful; see the notes after them.", "structure": {"cell": {"a": 7.108, "b": 7.745, "c": 14.863, "alpha": 89.04, "beta": 89.86, "gamma": 76.87}, "sites": [["Ba", "2i", 0.2364, 0.053, 0.689], ["V", "2i", 0.0445, 0.8197, 0.9249], ["V", "2i", 0.083, 0.6637, 0.5214], ["V", "2i", 0.0712, 0.6195, 0.7293], ["V", "2i", 0.1568, 0.3772, 0.9275], ["V", "2i", 0.3426, 0.625, 0.0725], ["V", "2i", 0.4306, 0.3813, 0.269], ["V", "2i", 0.4117, 0.3397, 0.4762], ["V", "2i", 0.4553, 0.1803, 0.0753], ["O", "1a", 0, 0, 0], ["O", "1d", 0.5, 0, 0], ["O", "2i", 0.0249, 0.9098, 0.8264], ["O", "2i", 0.0319, 0.8154, 0.4455], ["O", "2i", 0.0639, 0.7698, 0.6242], ["O", "2i", 0.0959, 0.6111, 0.0335], ["O", "2i", 0.1071, 0.5716, 0.8587], ["O", "2i", 0.1423, 0.4236, 0.4667], ["O", "2i", 0.1325, 0.4251, 0.6878], ["O", "2i", 0.1727, 0.3335, 0.2611], ["O", "2i", 0.1913, 0.2344, 0.0492], ["O", "2i", 0.1931, 0.2236, 0.8555], ["O", "2i", 0.303, 0.7777, 0.1427], ["O", "2i", 0.3086, 0.765, 0.9514], ["O", "2i", 0.321, 0.6861, 0.7428], ["O", "2i", 0.3526, 0.5862, 0.523], ["O", "2i", 0.3907, 0.5706, 0.3123], ["O", "2i", 0.3927, 0.4274, 0.1408], ["O", "2i", 0.4026, 0.3872, 0.9652], ["O", "2i", 0.4324, 0.191, 0.5536], ["O", "2i", 0.4489, 0.2289, 0.3752], ["O", "2i", 0.4837, 0.0892, 0.1734]], "relaxed_in": "r²SCAN", "starting_structure": "a calculated one from the Materials Project"}, "values": {"host_band_gap_eV": 2.41, "stable_charges": [3, 2, 1, -1, -2], "further_charges_may_be_stable": true, "transition_levels": [{"charges": "+3/+2", "above_valence_band_eV": 1.12, "below_conduction_band_eV": 1.3}, {"charges": "+2/+1", "above_valence_band_eV": 1.3, "below_conduction_band_eV": 1.11}, {"charges": "+1/-1", "above_valence_band_eV": 1.45, "below_conduction_band_eV": 0.96}, {"charges": "-1/-2", "above_valence_band_eV": 1.47, "below_conduction_band_eV": 0.95}]}, "ground_state": {"method": "r²SCAN", "program": "our DFT code", "energy_above_hull_meV_per_atom": 9, "magnetic_order": "none"}, "notes_on_the_results": {"notes": ["Charges from +3 to −3 were calculated, in a supercell of 120 atoms whose images lie 9.2 Å apart. There, at one mean-value k-point, away from Γ, VASP relaxed 35 defect structures with PBEsol, and then, with r²SCAN, the best at each charge that the defect held. A relaxation stops, often at its first step in the second functional, once it is predicted to gain under 4 meV more in the first or 8 meV in the second, and that gain is counted. One that runs out of steps may have up to 50 meV left. The size correction (after Kumagai and Oba) uses a static permittivity of 13 to 31 by axis. Of three sites it is on the one that is lowest at a charge of −3, by 0.36 and 0.45 eV in PBEsol. Its other charges were started only there, and on another site its levels may differ. Of the eight sites that V has, only three were calculated.", "VASP then ran HSE06 on seven of the defect's structures and on the perfect cell, with the atoms held. Those are the states that were stable in r²SCAN or might become so, with any other spin that lay lowest in PBEsol but that neither of the two could hold, and the hybrid hasn't tested any other charge. The valence-band top is the perfect cell's highest level, moved by r²SCAN's step from its k-point to the true top, and the gap of 2.4 eV is HSE06's by our DFT code.", "As the Fermi level rises through the gap, the defect's charge goes from +3 to +2, then +1, then −1, then −2. (+3/+2) lies 1.12 eV above the valence-band top and 1.30 eV below the conduction-band bottom. (+2/+1) lies 1.30 eV above the valence-band top and 1.11 eV below the conduction-band bottom. (+1/−1) lies 1.45 eV above the valence-band top and 0.96 eV below the conduction-band bottom. It takes more than one electron at once (negative U), and there the charge 0 lies 0.44 eV higher. (−1/−2) lies 1.47 eV above the valence-band top and 0.95 eV below the conduction-band bottom.", "Counting from the valence-band top, the study from r²SCAN's energies, in the same gap, has (+3/+2) at 0.98 eV; (+2/+1) at 1.15 eV; (+1/−1) at 1.50 eV; (−1/−2) at 1.72 eV.", "At a charge of −2, with three unpaired electrons and 88% of the atoms' spin on one Ni and one O, it has 5 O at 1.80 to 2.07 Å, where V had 5 O at 1.60 to 2.12 Å. At a charge of −1, with two unpaired electrons and 81% of the atoms' spin on one Ni and one O, it has 6 O at 1.75 to 1.94 Å, where V had 4 O at 1.60 to 1.87 Å, and lies 0.3 Å off the site. At a charge of +1, it has 6 O at 1.82 to 1.90 Å, where V had 4 O at 1.60 to 1.87 Å, and lies 0.4 Å off the site, and one O atom has moved 1.1 Å towards the defect's site, and two O have formed a bond of 1.45 Å. At a charge of +2, with one unpaired electron and 79% of the atoms' spin on two O, it has 6 O at 1.82 to 1.88 Å, where V had 4 O at 1.60 to 1.87 Å, and lies 0.4 Å off the site, and one O atom has moved 2.3 Å off its site, and two O have formed a bond of 1.28 Å. At a charge of +3, with two unpaired electrons and 72% of the atoms' spin on three O, it has 6 O at 1.83 to 1.88 Å, where V had 4 O at 1.60 to 1.87 Å, and lies 0.4 Å off the site, and one O atom has moved 2.3 Å off its site, and two O have formed a bond of 1.28 Å.", "In HSE06 some of the charge is in a band at a charge of −3, so that state is left out.", "At a charge of +3, HSE06 leaves a force of 1.9 eV/Å, net of any in the perfect cell, on an atom, so that state might gain up to some tenths of an eV by relaxing.", "No charge more positive than +3 was calculated, though it may reach one, so a level may be missing. Only the nearest neighbours are listed, so longer bonds may be left out.", "In r²SCAN another spin lay about as low at a charge of +1 and −1. The hybrid may not have been run with that spin, so such a charge may be more stable than it seems here.", "The charge +2 is stable by only 0.09 eV, which is within this method's error, so it may not be stable at all. In such a compound of V, HSE06's gap may be too wide as well as too narrow, and the levels' depths err with it."]}, "run_times": {"this_property": ["Our DFT code, r²SCAN single point (60 atoms, 18 k-points): 47 s on 4 vCPUs (Intel Xeon 6975P-C).", "Our DFT code, HSE06 single point (60 atoms, 12 k-points): 5.7 min on 32 vCPUs (Intel Xeon).", "Our DFT code, r²SCAN single point with band energies (60 atoms, 24 k-points, bands at 4 k-points): 18 s on 16 vCPUs (AMD EPYC).", "Our DFT code, r²SCAN DFPT Γ-point phonons, permittivity and Born charges with their ground state (60 atoms, 32 k-points, further k-points of its own for the field's response): 32 min on 16 vCPUs (AMD EPYC).", "pydefect, finite-size charge corrections, 47 runs: 2 to 5 s each on 4 vCPUs, summing to 2.1 min.", "Its runs, timed or not, include those on the perfect crystal, and the semilocal search for the defect's structures."]}}